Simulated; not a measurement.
{"film": "amorphous In–Ga–Zn oxide (In:Ga:Zn = 2:1:3)", "defect": "one added H", "method": "Plane-wave PAW DFT in VASP 6.6.1, with the potentials In_d, Ga_d_GW, Zn, O and H, at 450 eV, in a periodic amorphous cell of about 72 metal atoms, made self-consistent at the one k-point (¼, ¼, ¼). Each run begins with a rough one in PBEsol, which in a charged cell gives a BRMIX warning, as it starts from neutral atoms. Every run is a single point at a structure that r²SCAN relaxed in our DFT code, in a cell that a learned potential had quenched. A defect's structure is a minimum from a search about one site. It needn't be the lowest there, nor its charge the stable one. The cell has one defect for about 100 O, and a uniform background cancels any charge. Its O are matched to the perfect film's by the least movement, which also names any vacant site, and a distance from the defect is from the nearest of that site and its H. r²SCAN and LAK are meta-GGAs, and HSE06 is a screened hybrid. A quadrupole coupling, as NMR sees it, is C_Q = eQV_zz/h, where V_zz is the largest principal value in size of the electric field gradient at the nucleus, with the atoms at rest and no spin. η is that tensor's asymmetry, from 0 to 1, and near 1 the sign of C_Q means little. Q is 2.85783 for ²H, −25.58 for ¹⁷O, 772 for ¹¹⁵In, 107 for ⁷¹Ga and 122 for ⁶⁷Zn, in mb (Pyykkö, Mol. Phys. 116, 1328, 2018), the last good to 8%. The cores are frozen, so their polarisation is left out. The atoms described are any H, any hydroxyl's O, the nearest metal to any H on metal and, where electrons are trapped, the nearby metal or pair of metals whose spheres gain most s electrons in r²SCAN. Beside an H, those must also match the metals that hold the electrons in our DFT code. If that leaves no O or no metal, the most changed one is added, which is that within 4 Å whose 1s level the defect moves most, up or down. In, Ga and Zn count as bonded to O within 2.65, 2.35 and 2.5 Å, and to H within 2.45, 2.2 and 2.25, and H to O within 1.3.", "film's_making": "The film is modelled by 7 cubic, periodic and stoichiometric cells of 162 atoms, with no surface and no hydrogen of their own. A learned potential cooled each from a melt, at 10 K/ps from 1,900 to 700 K, at no pressure. 3 more of this film's cells were dropped for beginning to crystallise. r²SCAN relaxed the cells to zero pressure, though a cube keeps a shear stress of about 1 GPa, and aged them: it put a vacancy (neutral, and +2) or a proton at each O, or a hydride beside each metal atom, relaxed, undid that and relaxed again, and kept any form that was over 0.04 eV lower with no O–O or metal–metal bond. A wider search can still find lower ones. A sputtered or ALD film isn't made so, and its structure may differ.", "known_errors": "Against PySCF's r²SCAN with all electrons in 11 small molecules, the gradients at In, Ga and Zn were on average 10 to 12% too small with the usual potentials, and 2 to 4% with semicore ones, which free the next s and p shells. With either they were about 4% too small at O, and 3% too large at H. In four cells of amorphous InGaZnO₄, semicore potentials raised In's by 10%, Ga's by 9% and Zn's by 4%. No value here is corrected for that. In five defects' cells with the usual potentials, a cutoff of 600 eV or four k-points moved an element's in r²SCAN by under 1% on average. No larger cell was tried, and no second code has repeated a film.", "lab_check": "Against seven measured couplings of Zn, Ga and O in crystalline oxides and hydroxides, r²SCAN's median miss was 20%, which misses our bar of 15%, LAK's 20% and HSE06's 18%. r²SCAN's were 20 to 26% too small at three Ga, 43% at the one Zn, and up to 17% too large at three O. With semicore potentials, which we tried afterwards, its median miss was 18%. We found none at In or H, or in a film.", "series": "Quadrupole couplings: added H atoms in amorphous In–Ga–Zn oxide (In:Ga:Zn = 2:1:3)", "cell": {"name": "cell 2, site 127", "atoms_with_no_defect": "In24 Ga12 Zn36 O90", "side_Å": 12.63, "film's_density_g/cm³": 6.06}, "charge": "+1", "hydrogen_is": "a hydroxyl", "atoms_within_4_Å_of_the_defect_or_described_below,_by_their_numbers_in_this_cell,_xyz_in_Å": "H 162: 0.00 0.00 0.00; O 72: -0.64 0.77 0.19; O 148: 0.99 -1.15 -0.25; Zn 46: 0.82 -1.53 1.64; Zn 39: -2.08 0.45 -1.20; O 131: 0.09 0.52 -2.45; In 4: -0.09 1.85 1.98; In 0: 0.08 2.45 -1.38; In 12: 1.98 -0.52 -1.98; O 159: 0.09 -0.06 2.98; O 107: -1.75 -2.44 -1.10; In 18: 0.27 -3.08 -0.92; O 145: -0.38 -3.01 1.48; O 152: 1.96 2.02 2.01; O 101: 2.07 2.43 -1.39; O 130: -0.12 3.49 0.62; O 127: -2.04 2.50 -1.45; Zn 65: 2.99 0.35 2.18; O 119: 2.59 -1.52 2.26; O 111: -2.80 -1.24 2.20; O 149: -3.71 0.74 -0.22; In 22: -2.45 -2.79 0.90; Ga 32: -1.41 -1.11 3.42; Zn 71: -2.11 3.34 0.37", "nuclei": [{"nucleus": "²H of atom 162", "is": "a hydroxyl's H", "neighbours_(and_how_many_O_each_metal_has)": "nearest O at 1.019 and 1.54 Å; its O has Zn at 2.03 Å (4 O), In at 2.16 Å (5 O), In at 2.41 Å (6 O)", "C_Q_MHz": {"r²SCAN": 0.151, "LAK": 0.147, "HSE06": 0.151}, "η": {"r²SCAN": 0.08, "LAK": 0.08, "HSE06": 0.08}}, {"nucleus": "¹⁷O of atom 72", "is": "a hydroxyl's O", "neighbours_(and_how_many_O_each_metal_has)": "Zn at 2.03 Å (4 O), In at 2.16 Å (5 O), In at 2.41 Å (6 O); H at 1.019 Å", "from_the_defect_Å": 1.02, "in_the_perfect_film": "Zn at 2.06 Å (6 O), In at 2.10 Å (5 O), Zn at 2.11 Å (5 O), In at 2.37 Å (6 O)", "moved_from_there_Å": 0.32, "in_the_perfect_film_in_r²SCAN": {"C_Q_MHz": 2.67, "η": 0.61}, "C_Q_MHz": {"r²SCAN": 4.1, "LAK": 4.03, "HSE06": 4.2}, "η": {"r²SCAN": 0.65, "LAK": 0.78, "HSE06": 0.64}}, {"nucleus": "⁶⁷Zn of atom 46", "is": "the most changed metal within 4 Å", "neighbours": "O at 1.88, 1.91, 1.94 and 2.12 Å; nearest metal Ga at 2.88 Å", "from_the_defect_Å": 2.39, "in_the_perfect_film": "O at 1.97, 2.02, 2.04, 2.11 and 2.23 Å; nearest metal Ga at 2.87 Å", "moved_from_there_Å": 0.72, "in_the_perfect_film_in_r²SCAN": {"C_Q_MHz": 14.3, "η": 0.48}, "C_Q_MHz": {"r²SCAN": -24.1, "LAK": -24.3, "HSE06": -25.1}, "η": {"r²SCAN": 0.86, "LAK": 0.87, "HSE06": 0.84}}], "other_atoms_within_4_Å": {"columns": "the atom (and its neighbours), its distance from the defect in Å, C_Q in MHz in the perfect film in r²SCAN, the same here in r²SCAN, LAK and HSE06, and η here in r²SCAN", "rows": ["O 148 (In2Zn) 1.54 -4.41 4.16 3.87 4.40 0.67", "Zn 39 (4 O, was 6 O) 2.44 19.0 22.6 23.0 23.0 0.57", "O 131 (In3, was In3Zn) 2.50 2.79 2.68 2.50 2.89 0.16", "In 4 (5 O) 2.71 152 83 81 89 0.64", "In 0 (6 O) 2.81 -308 -347 -345 -366 0.26", "In 12 (5 O) 2.85 279 -238 -237 -253 0.46", "O 159 (InGaZn2) 2.98 4.03 2.13 -2.06 2.23 0.99", "O 107 (In3Zn, was In2Zn2) 3.20 3.04 1.80 1.57 1.99 0.28", "In 18 (6 O, was 5 O) 3.23 212 252 250 266 0.42", "O 145 (In3Zn, was In2GaZn) 3.37 -1.88 1.49 1.31 1.61 0.65", "O 152 (In2Zn2) 3.46 -1.48 -1.40 -1.37 -1.45 0.86", "O 101 (In3, was In4) 3.48 -1.65 4.06 3.61 4.40 0.47", "O 130 (In2Zn2) 3.54 2.69 2.69 2.64 2.78 0.43", "O 127 (InGaZn2) 3.54 3.34 -2.70 -2.67 -2.72 0.73", "Zn 65 (4 O) 3.72 -21.9 -20.0 -20.3 -21.0 0.69", "O 119 (InZn3) 3.76 -2.63 -2.11 -2.03 -2.15 0.07", "O 111 (In2Ga) 3.77 3.36 4.91 4.48 5.23 0.42", "O 149 (InGaZn) 3.79 5.21 4.96 4.66 5.19 0.54", "In 22 (5 O) 3.82 -255 -310 -307 -327 0.11", "Ga 32 (4 O, was 5 O) 3.86 7.4 -10.8 -10.8 -11.5 0.47", "Zn 71 (4 O) 3.97 11.4 -12.2 -12.3 -12.6 0.88"]}, "run_times": ["r²SCAN ground state, with core levels and field gradients, in VASP, 2 runs (162 to 163 atoms): 490 to 1,687 s each on 16 vCPUs (AMD EPYC, Intel Xeon).", "LAK ground state, with core levels and field gradients, in VASP (163 atoms): 698 s on 16 vCPUs (Intel Xeon).", "HSE06 ground state, with core levels and field gradients, in VASP (163 atoms): 4,182 s on 16 vCPUs (Intel Xeon)."]}